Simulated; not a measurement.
{"formula": "Gd2GeO5", "space_group": "Pnma", "property": "band gap", "method": {"name": "HSE06, without phonons or spin–orbit coupling", "program": "dft"}, "notes": ["The least direct gap is taken within one spin.", "HSE06 with spin–orbit coupling isn't set up here for magnets.", "Coordinates of k are in the reciprocal axes of the conventional cell.", "The remaining notes are on the crystal's structure and ground state.", "r²SCAN can choose the wrong magnetic order, or give one to a crystal that really has none."], "caution": "The crystal's structure or ground state is in some doubt; see the notes after the results.", "values": {"band_gap_eV": 5.14, "gap_type": "indirect", "valence_top_at": "zone-boundary point k = (0, 0.5, 0.5)", "conduction_bottom_at": "Γ", "least_direct_gap_eV": 5.48, "least_direct_gap_at": "Γ", "band_gap_with_spin_orbit_eV": null}, "structure": {"cell": {"a": 10.435, "b": 3.758, "c": 11.086}, "sites": [["Gd", "4c", 0.1028, 0.25, 0.2181], ["Gd", "4c", 0.1368, 0.25, 0.5555], ["Ge", "4c", 0.1816, 0.25, 0.8754], ["O", "4c", 0.0186, 0.25, 0.841], ["O", "4c", 0.2232, 0.25, 0.033], ["O", "4c", 0.2652, 0.25, 0.7313], ["O", "4c", 0.268, 0.25, 0.3779], ["O", "4c", 0.4905, 0.25, 0.104]], "relaxed_in": "r²SCAN", "starting_structure": "a guess, made by putting other elements into another crystal's structure, and relaxing or resizing it with learned potentials"}, "ground_state": {"method": "r²SCAN", "program": "dft", "energy_above_hull_meV_per_atom": 7, "band_gap_eV": 3.95, "magnetic_order": "ferrimagnetic", "kind_of_order_is_decided_in_this_method": false}, "notes_on_the_results": {"notes": ["Both edges belong to the majority spin.", "The remaining notes are on the crystal's structure and ground state.", "The crystal lies 7 meV per atom above another structure of this formula, one from the Materials Project in space group P2_1/c.", "The magnetic order is undecided, since the lowest states are too close to rank with confidence.", "The gap depends on the order: in r²SCAN and on the same k-points, another state, with opposed spins and no net moment, has a gap that is 0.06 eV wider."], "on_the_method": {"known_error": "In our tests on crystals other than halides to which it gave 4 to 6 eV, HSE06 missed 14 measured band gaps by 0.4 eV on average, nearly always too narrow, and 28 edges of absorption by as much, either way."}}, "run_times": {"this_property": ["HSE06 single point with band energies (32 atoms, 12 k-points, bands at 6 k-points, spin-polarised): 3.4 min on 16 vCPUs (AMD EPYC)."]}}